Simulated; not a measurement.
{"property": "XPS core-level shifts at a defect", "host": "monoclinic HfO₂", "formula": "HfO2", "space_group": "P2_1/c", "defect": "an interstitial W", "symbol": "W_i(+4)", "charge": 4, "series": ["Core-level shifts of W in monoclinic HfO₂", "Core-level shifts of the host's atoms around an interstitial guest in monoclinic HfO₂"], "method": "Every value is calculated by DFT, and not measured, in the plane-wave PAW program VASP 6.6.1. The cell has 144 sites, on a lattice from r²SCAN in our DFT code, with one mean-value k-point, a cutoff of 410 eV and the PAW files Hf_sv_GW, O and W_sv. The start is the lowest state of this charge in an earlier search of many sites, shapes and spins, in r²SCAN and HSE06. Its relaxation is in the meta-GGA r²SCAN, as a closed shell. That state's bonds, charges and core levels are used to choose at most three atoms, within 5.5 Å of the defect. On that structure, r²SCAN, the screened hybrid HSE06 and the GGA PBEsol give each one's binding energy as the difference of two total energies (ΔSCF), without and with a whole core hole. Its electron leaves the cell, the valence electrons relax, and the atoms and the other core electrons are held. The hole has no spin, and there is no spin–orbit coupling. Such an energy holds a constant of the PAW file, so only its shift is given, from a reference in the same supercell. Our own code aligns each cell with the perfect one by its far atoms' core levels, and takes out the potential of a charged defect's images, as Kumagai and Oba's point charges (Phys. Rev. B 89, 195205) in the crystal's calculated static permittivity. Bader charges are from critic2, with the smooth valence density summed in the whole density's basins, so they can differ from all-electron ones. The warm-ups start from neutral atoms' density, which in a charged cell draws a harmless warning from VASP's mixer (BRMIX).", "definitions": "A positive shift is to a higher binding energy. It's that between two peaks of one sample, with one Fermi level, in the limit of few defects. A defect that moves the Fermi level also moves all the peaks together, which isn't counted. A charged defect's own potential is counted, with no screening by free carriers or by a nearby defect of the other sign. The initial-state part is from the Kohn–Sham core level in the ground state, and the screening part is the rest, which is negative where the electrons screen the hole better than at the reference. The final state is the one that an SCF with a closed shell reached, and there are no satellites, widths or intensities. Few atoms lie beside a dilute defect, so a shift doesn't show that its peak could be seen. A small v is a vacancy.", "lab_check": "This method missed its lab check, whose mark was a mean miss of 25%. On 36 shifts of a host's atom with one or two known bonds changed, r²SCAN's mean miss was 0.63 eV, or 56% of the measured shifts' mean size (59% in HSE06 and 52% in PBEsol). Of the 34 that were measured at 0.3 eV or more, it gave 33 the right sign and 1 almost no shift, but it gave the smaller shift of Si–H in silicon the wrong sign. All are lines of O, C, Si, Ge or As, so no metal's line was checked, and none was measured at a lone defect in a bulk crystal. They are of the same bond at a surface, at an interface or in a film, where its strain, screening and charge differ. Our shift was too large in 13 of the 14 where our defect was charged (mostly O–H), and too small in 15 of the 22 where it was neutral. On 6 shifts between two forms of a guest, mostly in heavily doped or implanted samples, r²SCAN's mean miss was 2.55 eV (89%), with every sign right. Most of that miss is from two shifts in SiO₂ between forms of opposite charge, which it made about 2.5 times too large.", "known_error": "In our tests in r²SCAN, a cell about twice as large moved 35 shifts at 16 charged defects by a mean 0.02 eV (1.5% of their mean size) and at most 0.08, and 12 shifts at 6 neutral ones by a mean 0.04 eV (6%) and at most 0.15, at a deep defect in silicon. A cutoff of 600 eV with harder PAW files for the light elements moved 20 shifts by a mean 0.01 eV (0.7%). Like atoms' core levels in the perfect cells differ by up to 0.04 eV, and mostly by under 0.01, so a shift of under 0.1 eV means little. Searching 47 defects again, with three times the random moves, found a state that was over 0.1 eV lower at 5 of their 154 stable charges (3%), all in oxides.", "notes": ["In the search for starts, another spin was too close to this closed shell to tell which is lower.", "In our tests on a few gas molecules, this PAW file for Hf, with its frozen core, made Hf 4f shifts from the HfO₂ molecule's line about 0.3 eV (19%) larger than all-electron ΔSCF's in PySCF."], "lines": [{"line": "W 4f", "atom": "W1", "which": "the defect's own W", "neighbours_in_r²SCAN": "7 O at 1.96 to 2.30 Å and 1 Hf at 2.51 Å", "Bader_charge_in_r²SCAN_e": 2.27, "against": "the line of W_Hf(+2) in the same crystal", "shift_eV": {"r²SCAN": -1.85, "HSE06": -2.14, "PBEsol": -1.58}, "agreement_between_methods": "The three methods agree on the sign. They span 0.56 eV, or 30% of their mean size.", "parts_in_r²SCAN_eV": {"initial_state": -1.91, "screening": 0.06}, "alignment_and_images_included_in_r²SCAN_eV": 0.52, "reference_sites_in_r²SCAN": [{"neighbours": "7 O at 1.87 to 2.19 Å", "Bader_charge_e": 3.05}]}, {"line": "O 1s", "atom": "O7", "which": "the O whose bonds the defect changes most, or one of several such, which is on or near a site of its own, 2.2 Å from the nearest part of the defect", "neighbours_in_r²SCAN": "1 W at 2.17 Å, 3 Hf at 2.19 to 2.25 Å and 3 O at 2.41 to 2.63 Å", "Bader_charge_in_r²SCAN_e": -1.31, "against": "the line of O on the same kind of site in the perfect crystal", "shift_eV": {"r²SCAN": 1.21, "HSE06": 1.25, "PBEsol": 1.19}, "shift_from_the_mean_line_of_all_its_sites_eV": {"r²SCAN": 1.46, "HSE06": 1.51, "PBEsol": 1.43}, "agreement_between_methods": "The three methods agree on the sign. They span 0.06 eV, or 5% of their mean size.", "parts_in_r²SCAN_eV": {"initial_state": 1.43, "screening": -0.22}, "alignment_and_images_included_in_r²SCAN_eV": 0.86, "reference_sites_in_r²SCAN": [{"is_this_atom's": true, "share": 0.5, "neighbours": "4 Hf at 2.14 to 2.25 Å", "Bader_charge_e": -1.35, "shift_from_the_mean_eV": 0.24}, {"share": 0.5, "neighbours": "3 Hf at 2.04 to 2.14 Å", "Bader_charge_e": -1.29, "shift_from_the_mean_eV": -0.24}]}, {"line": "Hf 4f", "atom": "Hf9", "which": "the Hf whose bonds the defect changes most, or one of several such, which is on or near a site of its own, 2.5 Å from the nearest part of the defect", "neighbours_in_r²SCAN": "7 O at 2.01 to 2.34 Å and 1 W at 2.51 Å", "Bader_charge_in_r²SCAN_e": 2.41, "against": "the line of Hf in the perfect crystal", "shift_eV": {"r²SCAN": -0.19, "HSE06": -0.12, "PBEsol": -0.16}, "agreement_between_methods": "The three methods agree on the sign. They span 0.07 eV, or 45% of their mean size.", "parts_in_r²SCAN_eV": {"initial_state": 0.16, "screening": -0.35}, "alignment_and_images_included_in_r²SCAN_eV": 0.85, "reference_sites_in_r²SCAN": [{"neighbours": "7 O at 2.04 to 2.25 Å", "Bader_charge_e": 2.65}]}], "structure_in_r²SCAN": {"shape": "One W lies between the sites, with 7 O at 1.96 to 2.30 Å and 1 Hf at 2.51 Å. Of the host's other atoms, these have drawn apart: Hf–O from 2.25 to 2.96 Å.", "largest_force_eV_per_Å": 0.03, "triplet_above_the_closed_shell_at_this_structure_and_k_point_eV": 0.31, "nearest_and_most_shifted_atoms": {"columns": "atom, x, y and z (Å from the defect's middle), Bader charge (e), and initial-state shift (eV; Hf 4f, O 1s and W 4f) from its own site in the perfect crystal, or for one of the defect's own atoms from its reference", "rows": ["W1 0.000 0.000 0.000 +2.27 -1.91", "O2 -1.234 1.447 0.482 -1.24 +2.23", "O3 1.512 1.168 -0.530 -1.28 +1.72", "O4 -0.772 -1.137 1.438 -1.25 +2.00", "O5 -0.324 -1.754 -0.985 -1.24 +1.57", "O6 -0.717 0.592 -1.856 -1.25 +1.79", "O7 0.897 0.873 1.779 -1.31 +1.43", "O8 1.896 -1.287 -0.218 -1.33 +1.52", "Hf9 1.149 -0.444 -2.186 +2.41 +0.16", "Hf10 0.534 -2.752 0.834 +2.63 +0.87", "Hf11 0.546 2.794 0.794 +2.60 +0.79", "Hf12 -2.681 -0.009 1.349 +2.62 +0.94", "Hf13 2.829 0.003 1.239 +2.63 +0.71", "O14 1.570 -1.595 2.417 -1.35 +0.67", "Hf15 -2.024 2.244 -1.386 +2.67 +0.94", "O16 -3.073 -1.453 -0.153 -1.34 +0.74", "O17 0.172 -1.148 -3.792 -1.28 +1.02"]}, "references": {"W_Hf(+2)": "One W lies on a 7-fold site of Hf, with 7 O at 1.87 to 2.19 Å."}, "primitive_cell_Å": ["5.1136 0.0000 -0.0068", "0.0000 5.1816 0.0000", "-0.8647 0.0000 5.2237"], "supercell_matrix": [[-1, 2, -1], [1, 2, 1], [2, -1, -1]], "nearest_image_Å": 12.4}, "run_times": ["r²SCAN relaxation in VASP, with core levels and a triplet's single point, 2 runs (144 to 145 atoms): 666 to 991 s each on 16 vCPUs (AMD EPYC, Intel Xeon).", "r²SCAN relaxation of the perfect cell in VASP, with core levels and Bader charges (144 atoms): 341 s on 16 vCPUs (AMD EPYC).", "r²SCAN single point in VASP, and its Bader charges in critic2, 3 runs (144 to 145 atoms): 242 to 360 s each on 16 vCPUs (AMD EPYC, Intel Xeon).", "r²SCAN single points without a core hole and with each, in VASP, from a semilocal warm-up, 4 runs (144 to 145 atoms): 580 to 1,032 s each on 16 vCPUs (AMD EPYC, Intel Xeon).", "HSE06 single point without a core hole, in VASP, from a semilocal warm-up, 3 runs (144 to 145 atoms): 1,089 to 1,343 s each on 16 vCPUs (AMD EPYC, Intel Xeon).", "HSE06 single point with a core hole, in VASP, from a semilocal warm-up, 7 runs (144 to 145 atoms): 1,254 to 2,072 s each on 16 vCPUs (AMD EPYC, Intel Xeon).", "PBEsol single points without a core hole and with each, in VASP, from a semilocal warm-up, 4 runs (144 to 145 atoms): 336 to 686 s each on 16 vCPUs (AMD EPYC).", "PBEsol single point without a core hole, in VASP, from a semilocal warm-up (144 atoms): 222 s on 16 vCPUs (AMD EPYC)."]}